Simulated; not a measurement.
{"formula": "CoAs2", "space_group": "P2_1/c", "property": "point defect", "of": {"defect": "Sn on As's site", "site": ["As", "4e", 0.3459, 0.6324, 0.1335]}, "method": {"name": "r²SCAN supercell at one k-point, searched from several starting structures in PBEsol, corrected for its size, and set against HSE06's band edges", "program": "VASP 6.6.1, with our DFT code for the band edges and the permittivity, and pydefect 0.10.1 for the correction", "known_error": "Twenty-four acceptors' levels were 0.26 eV from measured ones on average, and mostly too deep; formation energies were 0.5 eV off for Schottky and Frenkel pairs, nearly all in halides, and a like calculation of neutral oxygen vacancies was 0.8 eV off."}, "notes": ["Aligned by the mean electrostatic potential, HSE06's valence-band top lies 0.24 eV below r²SCAN's, and its conduction-band bottom 0.18 eV below r²SCAN's, whose gap is 0.22 eV with the supercell's settings. Unless it is said below, a deep level stays put while those edges move, so its depth changes by that edge's shift.", "This method can miss carriers that trap themselves on low-spin Co in its oxides, so it may miss one on Co here, and a shallow level may in truth be deep.", "Only the nearest neighbours are listed, so longer bonds may be left out. HSE06 may make the gap of a non-magnetic compound of Co far too wide, as it does pyrite's by over 1 eV, so levels may lie nearer one edge or both than is given. The edges' error also passes into the formation energies of charged states, and of those with a shallow or localised carrier."], "caution": "The crystal's structure or ground state is in some doubt; see the notes after the results.", "values": {"host_band_gap_eV": 0.28, "stable_charges": [0, -1], "transition_levels": [{"charges": "0/-1", "above_valence_band_eV": 0.01, "below_conduction_band_eV": 0.27, "kind": "shallow acceptor"}], "formation_energy_with_fermi_level_at_valence_band_top_eV": {"0": 0.82, "-1": 0.83}, "formation_energy_with_fermi_level_in_mid_gap_eV": 0.69, "growth_for_these_energies": {"favours_the_defect": "most", "chemical_potentials_from_elements_at_0_K_eV": {"Sn": 0.0, "As": -0.42}, "in_equilibrium_with": ["elemental Co", "elemental Sn"]}}, "structure": {"cell": {"a": 5.886, "b": 5.847, "c": 5.937, "beta": 115.78}, "sites": [["Co", "4e", 0.2286, 0.0012, 0.2157], ["As", "4e", 0.1571, 0.1344, 0.8259], ["As", "4e", 0.3459, 0.6324, 0.1335]], "relaxed_in": "r²SCAN", "starting_structure": "a measured one from the Crystallography Open Database"}, "ground_state": {"method": "r²SCAN", "program": "our DFT code", "energy_above_hull_meV_per_atom": 0, "magnetic_order": "none"}, "notes_on_the_results": {"notes": ["Charges from +1 to −1 were calculated, in a supercell of 72 atoms whose images lie 10.7 Å apart. There, at one mean-value k-point, away from Γ, VASP relaxed seven defect structures with PBEsol, and then, with r²SCAN, the best at each charge that the defect held. A relaxation stops, often at its first step in the second functional, once it is predicted to gain under 4 meV more in the first or 8 meV in the second, and that gain is counted. One that runs out of steps may have up to 50 meV left. The size correction (after Kumagai and Oba) uses a static permittivity of 32 to 39 by axis, from our DFT code's perturbation theory with r²SCAN. That functional gives this crystal a direct gap of only 0.30 eV, so the permittivity is a rough one, from a coarse k-mesh that avoids the points of high symmetry. Of two sites it is on the one that is lowest at a charge of −1, by 0.26 eV in PBEsol. Its other charges were started only there, and on another site its levels may differ.", "The level (0/−1) is shallow: no deeper state of its hole was found by a search that began in PBEsol, and a hydrogen-like model with a calculated band mass of 0.47 free-electron masses binds it by under 0.01 eV.", "At a charge of −1, it has 3 Co at 2.47 to 2.52 Å and 1 As at 2.59 Å, where As had 3 Co at 2.39 Å and 1 As at 2.47 Å.", "The remaining notes are on the crystal's structure and ground state.", "In r²SCAN, a gap as narrow as this crystal's is often half the real one, or less."]}, "run_times": {"this_property": ["Our DFT code, r²SCAN single point (12 atoms, 48 k-points): 10 s on 4 vCPUs (AMD EPYC).", "Our DFT code, HSE06 single point with band energies, 2 runs (12 atoms, 96 k-points): 3.5 min (bands at 5 k-points) and 4.3 min (bands at 7 k-points) on 16 vCPUs (AMD EPYC).", "Our DFT code, r²SCAN single point with band energies (12 atoms, 5×5×5 k-mesh, bands at 4 k-points): 11 s on 4 vCPUs (AMD EPYC).", "Our DFT code, r²SCAN DFPT permittivity and Born charges with their ground state (12 atoms, 48 k-points): 5.2 min on 16 vCPUs (AMD EPYC).", "Our DFT code, r²SCAN DFPT Γ-point phonons with their ground state (12 atoms, 48 k-points): 21 min on 16 vCPUs (AMD EPYC).", "pydefect, finite-size charge corrections, 6 runs: 2 s each on 4 vCPUs (Intel Xeon), summing to 12 s.", "Its runs, timed or not, include those on the perfect crystal, and any on an element, but not those behind its hull of competing phases."]}}